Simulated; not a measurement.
{"formula": "MnB", "space_group": "Pnma", "property": "orbital make-up of the electronic states", "method": {"name": "r²SCAN, with Löwdin's projections of the states", "program": "our DFT code", "known_error": "In our tests on 61 crystals, our DFT code and VASP agreed within 0.05 eV on a centre and 1 point on a share nine times in ten, but another choice of orbitals often changes a share by 10 to 60% of itself, and typically moves a centre by 0.1 eV, or by 0.3 for an early metal's d and 0.7 for a metal's p."}, "notes": ["Our DFT code projects the states on free atoms' orbitals, made orthogonal by Löwdin's method, and our own script averages over energy, so counts and shares are approximate.", "A shell's centre is the mean energy of the middle 80% of its filled states, over all its element's atoms, and its marks are the means around their 10% and 90% points. Its count includes its share of the bonds, so a formally empty shell has one too.", "Energies are from the Fermi level, and states are counted down to −12 eV, or −17 for B 2p. A shell may have gaps between its marks, so its centre is a mean and needn't be a level. Weight in a distant band can pull a mark far out, and the centre too.", "Densities of states are of both spins, and are converged to about 5%, except beside narrow peaks and in dips. Those at the Fermi level are averaged over about 0.1 eV, so beside a steep edge they take in its tail.", "The rest of the states lies in shells that aren't named, such as most elements' outer s, or in no orbital, as between the atoms. Most metals' empty p shells aren't projected on, so their neighbours' counts and shares take in part of that weight.", "The remaining notes are on the crystal's structure and ground state.", "r²SCAN can give a metal moments that are too large, or that the real one lacks, and can choose the wrong order."], "structure": {"cell": {"a": 5.485, "b": 2.956, "c": 4.106}, "sites": [["Mn", "4c", 0.1749, 0.25, 0.1223], ["B", "4c", 0.0339, 0.25, 0.6162]], "relaxed_in": "r²SCAN", "starting_structure": "a measured one from the Crystallography Open Database"}, "values": {"filled_shells": {"Mn 3d": {"electrons_per_atom": 5.8, "centre_eV": -2.52, "lower_mark_eV": -5.5, "upper_mark_eV": -0.7}, "B 2p": {"electrons_per_atom": 2.7, "centre_eV": -5.15, "lower_mark_eV": -9.6, "upper_mark_eV": -2.3}}, "states_at_the_fermi_level_per_eV_per_atom": 0.19, "mean_states_per_eV_per_atom_in_ranges_from_the_fermi_level": {"−1.5 to 0 eV": 0.74, "−0.3 to 0 eV": 0.27, "0 to 0.3 eV": 0.19, "0 to 1.5 eV": 0.4}, "shares_at_the_fermi_level_percent": {"Mn 3d": 85, "B 2p": 11, "the rest": 4}, "states_at_the_fermi_level_per_eV_per_atom_of_its_element": {"Mn 3d": 0.33, "B 2p": 0.042}}, "ground_state": {"method": "r²SCAN", "program": "our DFT code", "energy_above_hull_meV_per_atom": 0, "magnetic_order": "ferromagnetic"}, "notes_on_the_results": {"notes": ["Within 1.5 eV of the Fermi level the density of states, per eV and atom and averaged over about 0.1 eV, is highest (1.15) at −1.40 eV. It stays above half of that from −1.93 to −0.43 eV. Within 1.5 eV of the Fermi level it is lowest (0.18) at +0.10 eV."]}, "run_times": {"this_property": ["Our DFT code, r²SCAN single point with density of states (8 atoms, 756 k-points, 4,224-point k-mesh for the density of states, spin-polarised): 20 s on 16 vCPUs (AMD EPYC)."]}}